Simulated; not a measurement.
{"title": "On fluorinated β-Ga₂O₃(010), with 11.6 F per nm², HBr hands one Br to one Ga atom, and leaves with one of the surface's halogen atoms", "sort": "barrier of a ligand exchange", "process": "A model of a step in thermal atomic layer etching. Materials and reagents are varied systematically, so this pair needn't be a known or workable etch.", "equation": "F* + HBr → Br* + HF", "notation": "A star marks what is bound to the surface. Each gas is the one written molecule, though some would condense or form dimers, as those of Al and Ga do strongly.", "surface": "fluorinated β-Ga₂O₃(010), with 11.6 F per nm². The reacting atom is one of the top Ga atoms, chosen for its bonds to F. It starts with 3 F and 2 O as neighbours, of which no F is terminal. Only paths that hand the ligand to that atom were searched.", "series": [{"series": "On fluorides and fluorinated surfaces, HBr hands one Br to a metal atom, and leaves with one of the surface's halogen atoms", "what_changes": "the surface", "here": "fluorinated β-Ga₂O₃(010), with 11.6 F per nm²"}, {"series": "On fluorinated β-Ga₂O₃(010), with 11.6 F per nm², a reagent hands one Br to one Ga atom, and leaves with one of the surface's halogen atoms", "what_changes": "the reagent", "here": "HBr"}, {"series": "On fluorinated β-Ga₂O₃(010), with 11.6 F per nm², HL hands one L to one Ga atom, and leaves with one of the surface's halogen atoms", "what_changes": "the ligand L", "here": "Br"}], "method": {"slab": "The slab was cut from the bulk crystal, with 6 planes, of which the lowest 2 are held. Some of the top layer's O were each exchanged for two F, at places that were sought with the learned potential PET-MAD and ranked in r²SCAN+rVV10. Its back has the same ending, which is held too. For this record DFT relaxed all but the 48 held atoms of the slab's 136 (Ga₄₈O₅₆F₃₂), in a periodic cell of 11.59 by 12.21 Å at 104° (1.37 nm²) that is 25 Å high.", "dft": "Plane-wave PAW DFT, with a cutoff of 570 eV (around which the plane waves fade out), the Γ point alone, Gaussian smearing of 0.02 eV and a dipole correction. Each gas is one molecule in a box, at the same cutoff. Structures were converged on r²SCAN+rVV10's own forces, to 0.03 eV/Å unless a doubt says otherwise, by our optimiser, in which a learned potential only chooses the next point. Each energy is then a single point with a search for lower electronic states, magnetic ones included. The values in HSE06-D3(BJ), rev-vdW-DF2, RPBE and ωB97M-V are such single points on r²SCAN+rVV10's structures, and not those methods' own minima or saddles. RPBE has no dispersion term, so can put a state that dispersion binds, as it does a large adsorbed molecule, far too high.", "search": "Paths were searched with the potential PET-MAD (PET-MAD-S 1.6, learned from r²SCAN without spin), with D3(BJ) added. From 16 choices of reacting atoms it relaxed 195 poses with the bonds half made, tried to climb from 22 of them to saddles, and drove the bonds from 20 other starts, and found 29 paths, repeats included. The choices were of these sorts: H goes to a terminal F that isn't bonded to that Ga atom; H goes to a bridging F of the same Ga atom; H goes to a bridging F that isn't bonded to that Ga atom. 5 of the lowest paths were then tried in DFT. Each saddle has a negative curvature in DFT, and was followed down on both sides. A lower path, or another reaction altogether, may exist. Any barrier between the gas and the path's start wasn't searched for in DFT. Where a path's products lie above its saddle, it was ranked mostly by their energy in the potential. The potential also searched for deeper bound states, from about 30 starts in which the ligand had already passed. By the potential, none was deep enough for its rise to the products to exceed the path's largest.", "zero_point_terms": "They are harmonic, from the vibrations of 13 atoms at and around the reacting bonds, with all the others held.", "warnings": "The optimiser's points go through the program's interface for dynamics, which can warn of a trajectory's energy whenever the search jumps to an unrelated structure. A real change of electronic state at a given structure shows against its single point, and is then listed as a doubt."}, "known_errors": ["This sort missed our check against the temperatures at which chlorosilanes begin to exchange Cl for F on fluoride powders, which tests only an order. Over 14 cases, the path's highest point over the free reagent in r²SCAN+rVV10 put 16 of 22 like pairs (73%) in the measured order, where the mark was 75% and chance gives 50%. No other reagent or sort of surface was tested. Si(CH₃)₄, which doesn't react, lay above SiCl₄ on 5 of the 5 fluorides that have both values, where the mark was 5 of 6. No single step's measured barrier was found.", "A search with twice the effort and another seed led DFT to a highest saddle or a product over 0.1 eV lower in 8 of 28 repeated cases (by up to 1.19 eV), and to another sort of outcome in 3. On bare oxides alone, it found a lower one in 4 of 7. A finer k-mesh changed 14 cases' energies by 0.003 eV on average (0.4% of their mean size), and by at most 0.01.", "Molecules and crystals passed our check of the changes between like cases, against measured or tabulated enthalpies, which include the vibrations that these energies lack. r²SCAN+rVV10's mean errors, with their shares of the enthalpies' mean size, were 0.17 eV (5%) for 19 sublimations of halides, 0.10 eV (9%) for 13 gaseous dimers and adducts, 0.31 eV (33%) for 9 gas reactions that each exchange two to four F for Cl (half of it from InF₃ alone) and 0.33 eV (35%) for 4 reactions that form gaseous acetylacetonates. In the first two groups its values mostly lie above the enthalpies. On r²SCAN+rVV10's structures the four shares were 4, 8, 50 and 52% in HSE06-D3(BJ); 11, 10, 39 and 46% in rev-vdW-DF2; 43, 42, 41 and 53% in RPBE; 4, 5, 35 and 24% in ωB97M-V.", "Energies are electronic ones, extrapolated to no smearing, with no zero-point, thermal or entropy terms and no spin–orbit coupling. They hold for this slab and coverage, and the slab's size wasn't varied for this case."], "doubts": ["Some of these results are doubtful; see the notes after them."], "reacting_bonds": {"site_and_mechanism": "H goes to a bridging F of the same Ga atom", "bonds_to_form": ["Br138–Ga125", "H137–F129"], "bonds_to_break": ["H137–Br138"], "bonds_free_to_break_or_stay": ["F129–Ga125", "F129–Ga126"]}, "outcome": "Two saddles were found on the path. The step's largest rise is from the path's end to the products apart.", "values": [{"quantity": "barrier", "definition": "The energy of saddle 1 less that of the adsorbed complex. It's the path's largest rise from a minimum to a later saddle. The path itself starts 0.07 eV above the latter, and no barrier between those two was calculated. Each method takes its own largest such value, among the sound states that it calculated, so in HSE06-D3(BJ) and RPBE it's from intermediate 1 to saddle 2.", "eV": {"r²SCAN+rVV10": 0.12, "HSE06-D3(BJ)": 0.09, "rev-vdW-DF2": 0.12, "RPBE": 0.14, "ωB97M-V": 0.16}, "agreement": "The slab's 4 methods with dispersion span 0.07 eV, or 58% of r²SCAN+rVV10's value.", "zero_point_term_to_add_eV": {"r²SCAN+rVV10": -0.01}}, {"quantity": "saddle's energy from the gas", "definition": "The energy of saddle 1 less that of the reactants apart. It's negative where the saddle lies below the gas's level.", "eV": {"r²SCAN+rVV10": -0.62, "HSE06-D3(BJ)": -0.62, "rev-vdW-DF2": -0.48, "RPBE": 0.0, "ωB97M-V": -0.5}, "agreement": "The slab's 4 methods with dispersion agree on the sign, and span 0.14 eV, or 23% of r²SCAN+rVV10's value.", "zero_point_term_to_add_eV": {"r²SCAN+rVV10": 0.05}}, {"quantity": "reverse barrier", "definition": "The energy of saddle 1 less that of the path's end. It's the largest such rise on the way back from the path's end.", "eV": {"r²SCAN+rVV10": 1.04, "HSE06-D3(BJ)": 1.06, "rev-vdW-DF2": 0.95, "RPBE": 0.8, "ωB97M-V": 1.03}, "agreement": "The slab's 4 methods with dispersion span 0.11 eV, or 11% of r²SCAN+rVV10's value.", "zero_point_term_to_add_eV": {"r²SCAN+rVV10": -0.08}}, {"quantity": "largest rise", "definition": "Each method's own largest rise from one state to a later one, between the reactants and the products, among the states that it calculated. In r²SCAN+rVV10 it's from the path's end to the products apart.", "eV": {"r²SCAN+rVV10": 1.07, "HSE06-D3(BJ)": 0.89, "rev-vdW-DF2": 0.84, "RPBE": 0.42, "ωB97M-V": 0.94}, "agreement": "The slab's 4 methods with dispersion span 0.23 eV, or 21% of r²SCAN+rVV10's value.", "zero_point_term_to_add_eV": {"r²SCAN+rVV10": -0.07}}, {"quantity": "adsorption energy", "definition": "The energy of the adsorbed complex less that of the reactants apart. It's negative where the gas binds, before it reacts. Only places near the reacting sites were searched.", "eV": {"r²SCAN+rVV10": -0.74, "HSE06-D3(BJ)": -0.67, "rev-vdW-DF2": -0.6, "RPBE": 0.01, "ωB97M-V": -0.66}, "agreement": "The slab's 4 methods with dispersion agree on the sign, and span 0.14 eV, or 19% of r²SCAN+rVV10's value.", "zero_point_term_to_add_eV": {"r²SCAN+rVV10": 0.06}}, {"quantity": "reaction energy", "definition": "The energy of the products apart less that of the reactants apart. It's negative where the step releases energy. The surface after was relaxed from this path's end, and may not be in its lowest form.", "eV": {"r²SCAN+rVV10": -0.59, "HSE06-D3(BJ)": -0.79, "rev-vdW-DF2": -0.59, "RPBE": -0.39, "ωB97M-V": -0.58}, "agreement": "The slab's 4 methods with dispersion agree on the sign, and span 0.21 eV, or 36% of r²SCAN+rVV10's value. RPBE, without dispersion, has the same sign as r²SCAN+rVV10.", "zero_point_term_to_add_eV": {"r²SCAN+rVV10": 0.06}}, {"quantity": "reaction energy before anything leaves", "definition": "The energy of the path's end less that of the reactants apart.", "eV": {"r²SCAN+rVV10": -1.66, "HSE06-D3(BJ)": -1.68, "rev-vdW-DF2": -1.43, "RPBE": -0.8, "ωB97M-V": -1.52}, "agreement": "The slab's 4 methods with dispersion agree on the sign, and span 0.25 eV, or 15% of r²SCAN+rVV10's value. RPBE, without dispersion, has the same sign as r²SCAN+rVV10.", "zero_point_term_to_add_eV": {"r²SCAN+rVV10": 0.13}}, {"quantity": "desorption energy of what leaves", "definition": "The energy of the products apart less that of the path's end. It includes the surface's relaxation afterwards, and no barrier to it was searched for.", "eV": {"r²SCAN+rVV10": 1.07, "HSE06-D3(BJ)": 0.89, "rev-vdW-DF2": 0.84, "RPBE": 0.42, "ωB97M-V": 0.94}, "agreement": "The slab's 4 methods with dispersion agree on the sign, and span 0.23 eV, or 21% of r²SCAN+rVV10's value. RPBE, without dispersion, has the same sign as r²SCAN+rVV10.", "zero_point_term_to_add_eV": {"r²SCAN+rVV10": -0.07}}], "rate_constants": {"about": "log₁₀ of rates in s⁻¹ over one saddle at one site, by harmonic transition-state theory. Each takes its method's energies, and r²SCAN+rVV10's quantum vibrations of the atoms that the zero-point terms cover, with those under 50 cm⁻¹ raised to that. The spread is that of the methods with dispersion. It isn't the whole error, since tunnelling, other paths, anharmonic motion and the other atoms' entropy are left out. None is given where a barrier is too low for the theory, or from a molecule that the method binds by under 3kT. They haven't been checked against measurements, and aren't rates of growth or etching.", "tables": [{"of": "From the adsorbed complex over saddle 1. The molecule can desorb instead, so this doesn't rank gases by how readily they react. Another stretch of the step rises by more than this barrier, so the whole step can be slower.", "rates": [{"celsius": 150, "log10_per_second": {"r²SCAN+rVV10": 11.3, "HSE06-D3(BJ)": null, "rev-vdW-DF2": 11.3, "RPBE": null, "ωB97M-V": 10.8}}, {"celsius": 250, "log10_per_second": {"r²SCAN+rVV10": 11.6, "HSE06-D3(BJ)": null, "rev-vdW-DF2": 11.6, "RPBE": null, "ωB97M-V": 11.2}}, {"celsius": 350, "log10_per_second": {"r²SCAN+rVV10": 11.8, "HSE06-D3(BJ)": null, "rev-vdW-DF2": 11.8, "RPBE": null, "ωB97M-V": 11.5}}]}, {"of": "Backwards from the path's end over saddle 1. The molecule can desorb instead, so this doesn't rank gases by how readily they react.", "rates": [{"celsius": 150, "log10_per_second": {"r²SCAN+rVV10": 1.6, "HSE06-D3(BJ)": 1.4, "rev-vdW-DF2": 2.7, "RPBE": 4.5, "ωB97M-V": 1.8}, "spread_in_decades": 1.3}, {"celsius": 250, "log10_per_second": {"r²SCAN+rVV10": 3.9, "HSE06-D3(BJ)": 3.7, "rev-vdW-DF2": 4.8, "RPBE": 6.2, "ωB97M-V": 4.1}, "spread_in_decades": 1.1}, {"celsius": 350, "log10_per_second": {"r²SCAN+rVV10": 5.5, "HSE06-D3(BJ)": 5.3, "rev-vdW-DF2": 6.2, "RPBE": 7.4, "ωB97M-V": 5.6}, "spread_in_decades": 0.9}]}]}, "states": {"about": "All of these are r²SCAN+rVV10's, unless a key names another method. An atom's number is its place in the cell, and a bonded neighbour is any atom within about 1.3 times the sum of the covalent radii, which at a saddle can be a mere contact. Energies count from the surface before the step, with any arriving gas far away. An imaginary wavenumber is from DFT's curvature along a direction that the optimiser's model gave, so its size is a lower limit. Stiff vibrations are the harmonic ones above 1300 cm⁻¹, of the atoms around the reacting bonds alone. A slab's gap and edges are those of the whole thin slab at its k-points, surface states and underside included, so they aren't the material's own. Where a molecule has no bound empty level, its LUMO is a state of its box. The dipole is the whole cell's, and is positive where its positive end is on top.", "in_order": [{"state": "the surface before the step", "is": "a minimum", "lengths_Å": {"F129–Ga125": 1.98, "F129–Ga126": 1.97}, "bonded_neighbours_Å": {"Ga125": "O102 1.85, O116 1.87, F109 1.93, F131 1.94, F129 1.98", "Ga126": "O101 1.85, O115 1.87, F110 1.93, F132 1.94, F129 1.97", "F129": "Ga126 1.97, Ga125 1.98"}, "bader_charges_e": {"Ga125": 2.11, "Ga126": 2.11, "F129": -0.74}, "gap_eV": {"r²SCAN+rVV10": 3.34, "HSE06-D3(BJ)": 4.58}, "band_edges_from_the_vacuum_eV": {"r²SCAN+rVV10": {"highest_filled": -8.92, "lowest_empty": -5.59}, "HSE06-D3(BJ)": {"highest_filled": -9.83, "lowest_empty": -5.24}}, "dipole_e_Å": 0.0}, {"state": "the arriving gas", "is": "a molecule of HBr", "lengths_Å": {"H137–Br138": 1.42}, "stiff_vibrations_per_cm": [2637], "bonded_neighbours_Å": {"H137": "Br138 1.42", "Br138": "H137 1.42"}, "bader_charges_e": {"H137": 0.13, "Br138": -0.13}, "homo_lumo_gap_eV": {"r²SCAN+rVV10": 6.8, "HSE06-D3(BJ)": 7.32}}, {"state": "the adsorbed complex", "is": "a minimum off the path, the lowest that was found with the gas whole, which may lie at another site", "energy_eV": -0.74, "lengths_Å": {"H137–Br138": 1.46, "Br138–Ga118": 2.75, "H137–F135": 1.68}, "stiff_vibrations_per_cm": [2151], "bonded_neighbours_Å": {"Ga118": "F134 1.77, F122 2.00, O116 1.88, O90 1.92, O106 2.09, Br138 2.75", "F135": "Ga119 1.79", "H137": "Br138 1.46", "Br138": "H137 1.46, Ga118 2.75"}, "bader_charges_e": {"Ga118": 2.04, "F135": -0.73, "H137": 0.3, "Br138": -0.2, "sum over the atoms from the gas": 0.09}, "gap_eV": {"r²SCAN+rVV10": 3.07, "HSE06-D3(BJ)": 4.04}, "dipole_e_Å": 0.23, "other_bonds_since_the_reactants": "Ga118–Br138 formed"}, {"state": "the path's start", "is": "a minimum", "energy_eV": -0.67, "lengths_Å": {"Br138–Ga125": 2.65, "H137–F129": 2.51, "H137–Br138": 1.43, "F129–Ga125": 2.13, "F129–Ga126": 1.88}}, {"state": "saddle 1", "is": "a saddle", "energy_eV": -0.62, "lengths_Å": {"Br138–Ga125": 2.56, "H137–F129": 1.78, "H137–Br138": 1.45, "F129–Ga125": 2.76, "F129–Ga126": 1.79}, "angles_deg": {"H137–Br138–Ga125": 86, "F129–Ga125–Br138": 67, "Br138–H137–F129": 131, "Ga125–F129–H137": 74, "Ga126–F129–H137": 157}, "imaginary_wavenumber_per_cm": 55, "stiff_vibrations_per_cm": [2380], "bonded_neighbours_Å": {"Ga125": "O116 1.83, O102 1.88, F131 1.94, F109 1.94, Br138 2.56", "Ga126": "F129 1.79, F132 2.01, F110 2.01, O115 1.83, O101 1.87", "F129": "Ga126 1.79", "H137": "Br138 1.45", "Br138": "H137 1.45, Ga125 2.56"}, "bader_charges_e": {"Ga125": 2.0, "Ga126": 2.1, "F129": -0.75, "H137": 0.26, "Br138": -0.07}, "gap_eV": {"r²SCAN+rVV10": 3.39, "HSE06-D3(BJ)": 4.64}, "dipole_e_Å": 0.29}, {"state": "intermediate 1", "is": "a minimum", "energy_eV": -0.91, "lengths_Å": {"Br138–Ga125": 2.35, "H137–F129": 1.01, "H137–Br138": 1.9, "F129–Ga125": 4.02, "F129–Ga126": 1.95}, "stiff_vibrations_per_cm": [2453], "bonded_neighbours_Å": {"Ga125": "O116 1.82, O102 1.89, F131 2.02, F109 2.04, Br138 2.35", "Ga126": "O115 1.81, O101 1.87, F132 1.93, F110 1.94, F129 1.95", "F129": "H137 1.01, Ga126 1.95", "H137": "F129 1.01", "Br138": "Ga125 2.35"}, "bader_charges_e": {"Ga125": 1.92, "Ga126": 2.09, "F129": -0.71, "H137": 0.67, "Br138": -0.43}, "gap_eV": {"r²SCAN+rVV10": 3.25, "HSE06-D3(BJ)": 4.19}, "dipole_e_Å": 0.08}, {"state": "saddle 2", "is": "a saddle", "energy_eV": -0.83, "lengths_Å": {"Br138–Ga125": 2.35, "H137–F129": 0.95, "H137–Br138": 2.25, "F129–Ga125": 4.65, "F129–Ga126": 2.08}, "angles_deg": {"H137–Br138–Ga125": 124, "F129–Ga125–Br138": 31, "Br138–H137–F129": 126, "Ga125–F129–H137": 48, "Ga126–F129–H137": 105}, "imaginary_wavenumber_per_cm": 39, "stiff_vibrations_per_cm": [3579], "bonded_neighbours_Å": {"Ga125": "O116 1.83, O102 1.87, F131 2.01, F109 2.04, Br138 2.35", "Ga126": "O115 1.83, O101 1.88, F132 1.92, F110 1.93, F129 2.08, Br138 2.99", "F129": "H137 0.95, Ga126 2.08", "H137": "F129 0.95", "Br138": "Ga125 2.35, Ga126 2.99"}, "bader_charges_e": {"Ga125": 1.93, "Ga126": 2.06, "F129": -0.72, "H137": 0.73, "Br138": -0.48}, "gap_eV": {"r²SCAN+rVV10": 3.4, "HSE06-D3(BJ)": 4.52}, "dipole_e_Å": 0.2}, {"state": "the path's end", "is": "a minimum", "energy_eV": -1.66, "lengths_Å": {"Br138–Ga125": 2.36, "H137–F129": 1.03, "H137–Br138": 3.84, "F129–Ga125": 4.79, "F129–Ga126": 2.01}, "stiff_vibrations_per_cm": [2188], "bonded_neighbours_Å": {"Ga125": "O116 1.83, O102 1.87, F131 2.01, F109 2.03, Br138 2.36", "Ga126": "O115 1.88, O101 1.92, F132 1.95, F110 1.97, F129 2.01, Br138 2.63", "F129": "H137 1.03, Ga126 2.01", "H137": "F129 1.03", "Br138": "Ga125 2.36, Ga126 2.63"}, "bader_charges_e": {"Ga125": 1.93, "Ga126": 2.05, "F129": -0.75, "H137": 0.75, "Br138": -0.42}, "gap_eV": {"r²SCAN+rVV10": 3.35, "HSE06-D3(BJ)": 4.32}, "dipole_e_Å": 0.14, "other_bonds_since_the_reactants": "Ga126–Br138 formed"}, {"state": "the surface after the step", "is": "a minimum", "lengths_Å": {"Br138–Ga125": 2.48}, "bonded_neighbours_Å": {"Ga125": "O116 1.84, O102 1.86, F109 1.98, F131 1.98, Br138 2.48", "Ga126": "O115 1.84, O101 1.86, F110 1.97, F132 1.98, Br138 2.48", "Br138": "Ga125 2.48, Ga126 2.48"}, "bader_charges_e": {"Ga125": 1.96, "Ga126": 1.96, "Br138": -0.41}, "gap_eV": {"r²SCAN+rVV10": 3.38, "HSE06-D3(BJ)": 4.62}, "band_edges_from_the_vacuum_eV": {"r²SCAN+rVV10": {"highest_filled": -8.81, "lowest_empty": -5.43}, "HSE06-D3(BJ)": {"highest_filled": -9.71, "lowest_empty": -5.09}}, "dipole_e_Å": 0.08, "other_bonds_since_the_reactants": "Ga126–Br138 formed"}, {"state": "the leaving gas", "is": "a molecule of HF", "lengths_Å": {"H137–F129": 0.92}, "stiff_vibrations_per_cm": [4093], "bonded_neighbours_Å": {"F129": "H137 0.92", "H137": "F129 0.92"}, "bader_charges_e": {"F129": -0.72, "H137": 0.72}, "homo_lumo_gap_eV": {"r²SCAN+rVV10": 9.74, "HSE06-D3(BJ)": 10.74}}]}, "structures": {"about": "Positions in Å of the reacting groups and the atoms that hold them, with the vacuum along +z. The minima and saddles are r²SCAN+rVV10's. The slab is periodic in its plane, so two bonded atoms may be printed a cell apart.", "the path's start": "O101 7.28 0.00 13.62; O102 4.33 0.03 13.72; F109 5.72 2.13 14.82; F110 5.91 -2.18 14.77; O115 8.73 -2.12 14.85; O116 2.84 2.14 14.87; Ga125 4.24 0.98 15.35; Ga126 7.36 -0.93 15.22; F129 5.92 -0.10 16.11; F131 2.82 -0.03 16.27; F132 8.75 -0.01 16.27; H137 4.97 0.71 18.29; Br138 4.55 1.97 17.78", "saddle 1": "O101 7.32 -0.03 13.66; O102 4.32 0.06 13.75; F109 5.73 2.04 14.85; F110 5.92 -2.15 14.75; O115 8.80 -2.16 14.86; O116 2.75 2.19 14.87; Ga125 4.12 1.07 15.33; Ga126 7.47 -0.98 15.27; F129 6.27 -0.28 16.40; F131 2.81 -0.01 16.26; F132 8.93 -0.04 16.29; H137 5.66 0.76 17.71; Br138 4.72 1.86 17.69", "saddle 2": "O101 7.28 -0.04 13.73; O102 4.28 0.05 13.70; F109 5.65 2.18 14.68; F110 5.86 -1.97 14.93; O115 8.82 -2.19 14.87; O116 2.76 2.18 14.87; Ga125 4.10 1.01 15.30; Ga126 7.49 -1.02 15.32; F129 7.21 -1.88 17.19; F131 2.63 0.05 16.29; F132 8.80 0.00 16.28; H137 6.40 -1.52 17.51; Br138 5.60 0.54 17.04", "the path's end": "O101 7.27 -0.05 13.76; O102 4.28 0.04 13.68; F109 5.65 2.20 14.70; F110 5.87 -2.09 14.85; O115 8.79 -2.18 14.85; O116 2.79 2.17 14.86; Ga125 4.13 0.99 15.29; Ga126 7.42 -1.01 15.41; F129 7.34 -2.06 17.11; F131 2.65 0.05 16.28; F132 8.85 -0.02 16.29; H137 7.59 -3.05 16.94; Br138 5.68 0.29 16.91"}, "notes_on_the_results": {"doubts": ["In the adsorbed complex, from which the barrier counts, the gas is bonded to Ga118 and not to the reacting site. It binds there by 0.74 eV in r²SCAN+rVV10, so much of that value may be its release, and not the reaction's own barrier."]}, "run_times": ["search for a molecule's low forms with the learned potential OrbMol-v2, 2 runs (2 atoms): 9 to 16 s each on 8 vCPUs (AMD EPYC).", "search for the step's paths with the learned potential PET-MAD and D3(BJ) (138 atoms): 4,932 s on 16 vCPUs (AMD EPYC).", "r²SCAN+rVV10 relaxation, with the learned potential PET-MAD choosing the steps, 8 runs (136 to 138 atoms): 42 to 149 s each on 16 vCPUs (AMD EPYC, Intel Xeon).", "r²SCAN+rVV10 single point, with a search for lower electronic states, 13 runs (136 to 138 atoms): 65 to 237 s each on 16 vCPUs (AMD EPYC, Intel Xeon).", "r²SCAN+rVV10 relaxation of a molecule in the DFT code, with the learned potential PET-MAD choosing the steps, 3 runs (2 atoms): 12 to 30 s each on 8 vCPUs (AMD EPYC).", "r²SCAN+rVV10 single point of a molecule in the DFT code, with a search for lower electronic states, 5 runs (2 atoms): 13 to 36 s each on 8 vCPUs (AMD EPYC).", "r²SCAN+rVV10 search for saddles and their ends in the DFT code, with the learned potential PET-MAD choosing the steps, 3 runs (138 atoms): 377 to 1,944 s each on 16 vCPUs (AMD EPYC, Intel Xeon).", "rev-vdW-DF2 single point of a molecule in the DFT code, with a search for lower electronic states, 4 runs (2 atoms): 14 to 19 s each on 8 vCPUs (AMD EPYC).", "RPBE single point of a molecule in the DFT code, with a search for lower electronic states, 4 runs (2 atoms): 8 to 9 s each on 8 vCPUs (AMD EPYC).", "HSE06-D3(BJ) single point of a molecule in the DFT code, with a search for lower electronic states, 4 runs (2 atoms): 13 to 21 s each on 8 vCPUs (AMD EPYC).", "ωB97M-V single point of a molecule in the DFT code, with a search for lower electronic states, 4 runs (2 atoms): 32 to 66 s each on 8 vCPUs (AMD EPYC).", "rev-vdW-DF2 single point, with a search for lower electronic states, 3 runs (136 atoms): 44 to 59 s each on 16 vCPUs (AMD EPYC).", "RPBE single point, with a search for lower electronic states, 3 runs (136 atoms): 32 to 51 s each on 16 vCPUs (AMD EPYC).", "HSE06-D3(BJ) single point, with a search for lower electronic states (136 atoms): 15 s on one H100.", "ωB97M-V single point, with a search for lower electronic states (136 atoms): 33 s on one H100.", "rev-vdW-DF2 single points on 6 structures in the DFT code, with a search for lower electronic states (138 atoms): 457 s on 16 vCPUs (Intel Xeon 6975P-C).", "RPBE single points on 6 structures in the DFT code, with a search for lower electronic states (138 atoms): 313 s on 16 vCPUs (Intel Xeon).", "HSE06-D3(BJ) single points on 6 structures in the DFT code, with a search for lower electronic states (138 atoms): 95 s on one H100.", "ωB97M-V single points on 6 structures in the DFT code, with a search for lower electronic states (138 atoms): 188 s on one H100.", "r²SCAN+rVV10 force constants by finite differences in the DFT code, 7 runs (136 to 138 atoms): 598 to 2,467 s each on 16 vCPUs (AMD EPYC, Intel Xeon).", "r²SCAN+rVV10 force constants by finite differences in the DFT code, 2 runs (2 atoms): 31 to 41 s each on 8 vCPUs (AMD EPYC).", "search for bound states with the learned potential PET-MAD and D3(BJ) (138 atoms): 269 s on 16 vCPUs (AMD EPYC).", "HSE06-D3(BJ) single point, with a search for lower electronic states, 2 runs (136 atoms): 14 s each on one H200.", "ωB97M-V single point, with a search for lower electronic states, 2 runs (136 atoms): 35 to 46 s each on one H200.", "search for low forms with the learned potential PET-MAD and D3(BJ) (136 atoms): 1,212 s on 16 vCPUs (AMD EPYC).", "r²SCAN+rVV10 relaxation of a molecule in the DFT code, with the learned potential OrbMol-v2 choosing the steps, 2 runs (2 atoms): 12 to 13 s each on 16 vCPUs (AMD EPYC)."]}